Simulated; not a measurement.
{"material": "amorphous Hf₆₄Ti₂₁Al₁₅ oxide", "family": "amorphous high-κ oxides", "design": {"base": "Hf", "second": "Ti", "second_percent": 21, "third": "Al", "third_percent": 15, "fourth": null, "fourth_percent": 0, "nitrogen": 0}, "nominal_atomic_percent": {"Al": 5.13, "Hf": 21.88, "O": 65.81, "Ti": 7.18}, "method": "One cell of this glass, which learned potentials quenched from the melt and DFT then relaxed. One cell's values scatter about the glass's. Springs kept the hot anions from pairing. So fast a quench leaves more disorder than a real glass has, and the composition may really crystallise or unmix. VASP then calculated the cells in r²SCAN+rVV10 at one k-point, without spin. A cell counts as relaxed if no force is over 0.15 eV/Å. A learned potential proposes how the ions follow a strain or a field, and directions in which it slides are pinned. That can leave one cell's modulus a fifth too high. The moduli are Voigt's averages, an upper bound. Neighbours are counted within 1.32 times the cation's usual distance to its three nearest anions, and their means are over the cations. The mean bond length averages each kind of bond's median. The formation energy is from the elements' crystals and molecules, whose runs had their own cutoff and k-meshes, with no correction. The electrons' responses are plain r²SCAN's. The spectrum is of independent electrons on a finer mesh, with the empty bands raised by HSE06's shift. Tauc's line is fitted where α is 30,000 to 200,000 per cm, and no gap is given where it ends well below the cells' lowest transitions. The index is at 633 nm, from ε∞ in a finite field, with that spectrum's dispersion.", "check_against_measurements": {"summary": "Against measurements on dense films and bulk glasses of oxides and oxynitrides, this method's mean error, and its root-mean-square error in a change, were: density 1% low and 5% (45 cases); Young's modulus 18% low and 21% (29 cases); index 1% high and 3% (34 cases); dielectric constant κ 3% low and 37% (76 cases); Tauc gap 13% low and 23% (31 cases, and 1 with no value). Over amorphous materials of all sorts, they were 1% high and 2% for 50 bond lengths, and 1% high and 13% for 53 coordination numbers. No formation energy or thermal conductivity was compared.", "properties": {"density": {"bar": "met", "least_change_taken_as_resolved": "12%"}, "Young's modulus": {"bar": "missed, with an error in a change of 21% (23% among films), against a bar of 11% and 64% for predicting no change", "least_change_taken_as_resolved": "26%"}, "refractive index": {"bar": "missed, with an error in a change of 4.1% among films, against a bar of 3.5% and 19% for predicting no change", "least_change_taken_as_resolved": "7%"}, "dielectric constant κ": {"bar": "missed, with an error in a change of 37% (45% among films), against a bar of 15% and 90% for predicting no change", "least_change_taken_as_resolved": "57%"}, "Tauc gap": {"bar": "missed, with an error in a change of 23%, against a bar of 9% and 39% for predicting no change", "least_change_taken_as_resolved": "26%"}, "mean bond length": {"bar": "missed, with an error in a change of 2.7% among films, against a bar of 2% and 22% for predicting no change", "least_change_taken_as_resolved": "4%"}, "mean coordination number": {"bar": "missed, with an error in a change of 13% (15% among films), against a bar of 10% and 69% for predicting no change", "least_change_taken_as_resolved": "17%"}}}, "atoms_in_the_cell": {"Al": 4, "Hf": 22, "O": 64, "Ti": 7}, "density_g_per_cm3": 7.721, "youngs_modulus_gpa": 154.759, "mean_coordination": 6.0, "mean_bond_length_angstrom": 2.045, "formation_energy_ev_per_atom": -3.593, "static_dielectric_constant": 17.667, "refractive_index": 2.103, "tauc_gap_ev": 4.523, "bulk_modulus_gpa": 134.94, "shear_modulus_gpa": 59.12, "electronic_dielectric_constant": 4.277, "hse06_gap_between_levels_at_gamma_ev": 4.368, "failures": [], "structure_from_the_learned_potential": {"cubic_cell_side_angstrom": 10.521, "positions_angstrom": {"Al": [[9.427, 1.092, 2.875], [1.423, 4.258, 5.489], [4.381, 8.563, 2.33], [5.465, 5.862, 1.096]], "Hf": [[1.834, 9.162, 4.364], [3.197, 10.003, 7.5], [0.711, 9.191, 1.166], [6.518, 4.182, 7.848], [4.003, 2.484, 10.224], [7.234, 3.288, 0.996], [4.006, 1.722, 5.223], [3.202, 7.6, 9.775], [0.962, 1.488, 9.346], [9.254, 8.63, 3.958], [8.823, 5.907, 6.188], [2.023, 6.302, 2.545], [10.269, 3.946, 3.215], [1.322, 7.295, 7.128], [6.634, 6.611, 3.816], [5.447, 10.036, 9.95], [4.343, 3.934, 2.806], [8.441, 9.972, 0.218], [3.047, 4.381, 7.772], [6.947, 3.025, 4.632], [9.154, 6.257, 0.982], [6.216, 0.552, 2.526]], "O": [[0.358, 8.344, 5.513], [4.804, 9.904, 3.347], [7.247, 4.991, 5.102], [7.487, 9.779, 3.832], [1.499, 0.729, 7.602], [0.53, 8.052, 2.991], [8.383, 7.118, 2.783], [4.91, 6.474, 9.963], [2.32, 5.851, 5.972], [0.929, 4.226, 7.316], [8.139, 7.518, 5.223], [6.073, 1.115, 4.616], [8.107, 1.362, 1.477], [3.065, 7.886, 3.366], [4.755, 5.473, 6.98], [2.252, 0.385, 5.345], [9.504, 9.952, 2.15], [4.726, 3.48, 8.564], [2.421, 6.166, 8.591], [0.273, 5.52, 1.995], [10.214, 5.107, 4.914], [7.159, 8.704, 9.46], [6.831, 2.475, 6.707], [4.982, 3.435, 4.749], [7.208, 6.118, 0.239], [2.285, 0.987, 0.318], [9.535, 8.174, 0.402], [0.567, 2.686, 5.023], [10.207, 0.135, 4.426], [1.837, 10.264, 2.549], [2.957, 3.134, 1.382], [5.625, 7.367, 2.191], [8.744, 2.49, 3.837], [6.272, 5.004, 2.538], [5.224, 1.157, 0.73], [8.74, 4.27, 1.819], [9.916, 5.461, 9.875], [3.674, 5.661, 1.692], [4.539, 8.707, 8.567], [6.692, 9.669, 1.144], [2.312, 3.083, 9.224], [9.503, 1.155, 7.043], [7.156, 6.195, 7.811], [3.475, 1.912, 3.351], [8.64, 4.21, 7.342], [10.072, 6.616, 7.522], [2.938, 8.357, 6.087], [1.897, 8.693, 8.551], [5.564, 7.903, 5.206], [0.342, 2.123, 2.322], [7.266, 10.055, 6.638], [5.232, 3.935, 0.688], [4.514, 5.773, 4.203], [1.933, 4.507, 3.66], [4.139, 0.73, 8.895], [4.082, 8.996, 0.622], [10.419, 10.508, 10.265], [2.884, 3.142, 6.16], [10.004, 2.73, 9.419], [6.158, 2.605, 2.677], [7.245, 3.54, 9.539], [7.401, 0.611, 9.27], [4.656, 0.027, 6.232], [1.828, 7.54, 0.763]], "Ti": [[6.146, 9.735, 5.239], [2.121, 1.603, 2.058], [0.444, 1.125, 5.843], [6.568, 7.047, 9.27], [7.786, 1.018, 7.51], [10.046, 4.309, 8.538], [4.147, 6.624, 5.683]]}}, "structure_relaxed_by_dft": {"cubic_cell_side_angstrom": 10.507, "positions_angstrom": {"Al": [[9.412, 1.087, 2.877], [1.417, 4.25, 5.472], [4.382, 8.549, 2.332], [5.45, 5.843, 1.086]], "Hf": [[1.844, 9.153, 4.357], [3.202, 9.991, 7.506], [0.722, 9.192, 1.147], [6.505, 4.175, 7.842], [4.003, 2.479, 10.2], [7.211, 3.287, 1.007], [4.007, 1.709, 5.206], [3.198, 7.578, 9.766], [0.933, 1.501, 9.324], [9.25, 8.626, 3.956], [8.81, 5.902, 6.171], [2.02, 6.301, 2.541], [10.256, 3.933, 3.197], [1.314, 7.302, 7.125], [6.629, 6.604, 3.803], [5.444, 10.021, 9.945], [4.315, 3.929, 2.811], [8.433, 9.942, 0.226], [3.031, 4.367, 7.755], [6.936, 3.024, 4.63], [9.138, 6.247, 0.987], [6.201, 0.563, 2.529]], "O": [[0.359, 8.337, 5.514], [4.807, 9.88, 3.364], [7.239, 4.994, 5.082], [7.49, 9.793, 3.835], [1.504, 0.728, 7.59], [0.544, 8.055, 2.991], [8.374, 7.116, 2.78], [4.904, 6.451, 9.942], [2.297, 5.843, 5.959], [0.924, 4.191, 7.292], [8.124, 7.523, 5.218], [6.061, 1.117, 4.618], [8.09, 1.361, 1.49], [3.076, 7.871, 3.367], [4.742, 5.478, 6.964], [2.257, 0.39, 5.335], [9.502, 9.938, 2.143], [4.714, 3.479, 8.542], [2.419, 6.157, 8.568], [0.264, 5.527, 2.011], [10.203, 5.094, 4.899], [7.148, 8.69, 9.455], [6.822, 2.469, 6.702], [4.976, 3.433, 4.746], [7.193, 6.1, 0.239], [2.262, 0.971, 0.307], [9.538, 8.162, 0.405], [0.565, 2.682, 4.998], [10.202, 0.133, 4.422], [1.855, 10.245, 2.546], [2.94, 3.128, 1.368], [5.619, 7.35, 2.18], [8.727, 2.479, 3.835], [6.253, 4.987, 2.529], [5.2, 1.151, 0.74], [8.728, 4.265, 1.82], [9.917, 5.468, 9.871], [3.665, 5.657, 1.679], [4.531, 8.697, 8.566], [6.678, 9.659, 1.15], [2.303, 3.071, 9.209], [9.508, 1.164, 7.049], [7.161, 6.18, 7.799], [3.48, 1.902, 3.334], [8.627, 4.2, 7.316], [10.067, 6.572, 7.519], [2.933, 8.346, 6.091], [1.898, 8.69, 8.56], [5.56, 7.879, 5.189], [0.335, 2.107, 2.31], [7.263, 10.063, 6.641], [5.216, 3.924, 0.682], [4.491, 5.755, 4.187], [1.955, 4.49, 3.648], [4.15, 0.738, 8.876], [4.07, 8.98, 0.629], [10.39, 10.504, 10.241], [2.883, 3.137, 6.138], [9.969, 2.75, 9.408], [6.143, 2.606, 2.68], [7.228, 3.53, 9.524], [7.377, 0.609, 9.273], [4.654, 0.0, 6.215], [1.828, 7.528, 0.769]], "Ti": [[6.145, 9.718, 5.239], [2.117, 1.596, 2.047], [0.455, 1.129, 5.839], [6.559, 7.033, 9.252], [7.783, 1.028, 7.521], [10.03, 4.326, 8.516], [4.128, 6.614, 5.663]]}}, "run_times": ["melt and quench on the learned potential PET-MAD-S 1.6 (with VASP's single points, to correct its pressure), 6 runs (97 to 102 atoms): 5,821 to 11,914 s each on 4 vCPUs (AMD EPYC).", "r²SCAN+rVV10 relaxation in VASP, 6 runs (97 to 102 atoms): 461 to 1,060 s each on 16 vCPUs (AMD EPYC, Intel Xeon).", "r²SCAN response to a field in VASP, 4 runs (97 to 102 atoms): 1,407 to 2,417 s each on 16 vCPUs (AMD EPYC, Intel Xeon).", "r²SCAN+rVV10 force constants in VASP, 4 runs (97 to 102 atoms): 495 to 1,879 s each on 16 vCPUs (AMD EPYC, Intel Xeon).", "r²SCAN+rVV10 elastic constants in VASP, 6 runs (97 to 102 atoms): 946 to 1,808 s each on 16 vCPUs (AMD EPYC, Intel Xeon).", "HSE06 levels in VASP, 4 runs (97 to 102 atoms): 224 to 347 s each on 16 vCPUs (AMD EPYC, Intel Xeon).", "r²SCAN optical spectrum in VASP, 4 runs (97 to 102 atoms): 507 to 800 s each on 16 vCPUs (AMD EPYC, Intel Xeon)."]}